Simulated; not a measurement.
{"formula": "NbVAl2", "space_group": "P4/mmm", "property": "relaxed structure and formation energy", "method": {"name": "r²SCAN", "program": "dft", "known_error": "On magnetic metals in our tests, it missed measured formation enthalpies by 0.08 eV per atom and volumes by 2% on average. Its competing phases and elements may have used any of our builds. Put on one zero, their energies agreed within 0.13 meV per atom in nine of ten, but about one magnetic run in fifty ended in another state."}, "notes": ["A learned potential took the relaxation's first steps, and DFT finished it. No distortion of lower symmetry was looked for, except any that an order of spins or orbitals brings, so the crystal may be unstable against one.", "The hull is built from a list of measured and predicted phases of these elements, in the same method. Most of those were relaxed by a learned potential and then loosely by DFT, which in a few left the potential's cell as it was.", "In our tests the cohesive energies of 22 transition metals missed by 0.4 eV per atom on average, and a compound carries its elements' errors in proportion.", "The states at the Fermi level are averaged over about 0.1 eV.", "The formation energy is relative to bcc Nb, bcc V and fcc Al.", "Our list of phases has no other structure of this formula, so none was compared.", "r²SCAN can give a metal moments that are too large, or that the real one lacks, and can choose the wrong order."], "structure": {"cell": {"a": 3.894, "c": 4.108}, "sites": [["Nb", "1a", 0, 0, 0], ["V", "1c", 0.5, 0.5, 0], ["Al", "2e", 0, 0.5, 0.5]], "relaxed_in": "r²SCAN", "before_relaxation": {"source": "a calculated one from the Alexandria database", "space_group": "P4/mmm", "cell": {"a": 3.886, "c": 4.136}, "sites": [["Nb", "1a", 0, 0, 0], ["V", "1c", 0.5, 0.5, 0], ["Al", "2e", 0, 0.5, 0.5]]}}, "values": {"formation_energy_eV_per_atom": -0.331, "energy_above_hull_meV_per_atom": 76, "cohesive_energy_eV_per_atom": 4.9, "band_gap_eV": 0.0, "states_at_fermi_level_per_eV_per_atom": 0.35, "unenhanced_sommerfeld_coefficient_mJ_per_K2_per_mol_of_atoms": 0.83, "density_g_per_cm3": 5.27, "volume_Å3_per_atom": 15.57, "magnetic_order": "antiferromagnetic", "kind_of_order_is_decided_in_this_method": true, "net_moment_μB_per_formula_unit": 0.0, "dimensions_of_bonding": 3, "is_polar": false, "nearest_neighbours_Å": {"Al–Al": 2.75, "Nb–V": 2.75}, "neighbours": {"Nb": "4 V at 2.75 Å and 8 Al at 2.83 Å [cuboctahedron]", "V": "4 Nb at 2.75 Å and 8 Al at 2.83 Å [cuboctahedron]", "Al": "4 Al at 2.75 Å, 4 Nb at 2.83 Å and 4 V at 2.83 Å [cuboctahedron]"}, "shortest_distances_of_other_pairs_Å": {"Nb–Nb": 3.89, "V–V": 3.89}, "lowest_mixture_of_other_formulas": [{"formula": "NbAl3", "space_group": "I4/mmm", "share_of_atoms": 0.5, "formation_energy_eV_per_atom": -0.481, "structure_is_from": "the Materials Project"}, {"formula": "NbV2Al", "space_group": "Fm-3m", "share_of_atoms": 0.5, "formation_energy_eV_per_atom": -0.335, "structure_is_by_analogy": true}], "energy_above_that_mixture_meV_per_atom": 76}, "run_times": {"relaxation_and_ground_state": ["The learned potential PET-OMat, first guess at the structure, which DFT may not use (4 atoms): 8 s on 4 vCPUs (AMD EPYC).", "r²SCAN single point, 13 runs: from 4 s (4 atoms, 490 k-points, light settings) to 21 s (8 atoms, 686 k-points, spin-polarised) on 4 vCPUs (AMD EPYC), summing to 2.0 min.", "r²SCAN relaxation (4 atoms, 588 k-points, spin-polarised, 4 steps): 18 s on 4 vCPUs (AMD EPYC).", "r²SCAN relaxation, 2 runs (spin-polarised, 5 steps): 11 s (8 atoms, 300 k-points) and 16 s (4 atoms, 3,168 k-points) on 16 vCPUs (AMD EPYC).", "r²SCAN single point with band energies (8 atoms, 686 k-points, bands at 165 k-points, spin-polarised): 13 s on 16 vCPUs (AMD EPYC).", "Together these used 20 vCPU-minutes."]}}